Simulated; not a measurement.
{"formula": "CoI2", "space_group": "P-3m1", "property": "magnetic ground state among collinear orders", "method": {"name": "r²SCAN+U+rVV10 (U = 2.3 eV on Co)", "program": "dft", "known_error": "On oxides and halides with a U in our tests, it told rightly whether a magnet has a net moment or is an antiferromagnet in 158 of 184, missed measured ordered moments by 0.3 μB on average, and gave an order to 10 of 11 that really have none. Its competing phases and elements may have used one too. Put on one zero, their energies agreed within 0.13 meV per atom in nine of ten, but about one magnetic run in fifty ended in another state."}, "notes": ["The moments are spins alone, and a site's is that within a sphere whose radius is about 0.4 of its atom's shortest bond.", "The values with spin–orbit coupling rest on a further run, with no atom moved and the spins started along c. All the others leave it out.", "In our tests on five chlorides and bromides, the gap in r²SCAN with a U was up to 1.5 eV too narrow.", "With spin–orbit coupling a gap in r²SCAN+U+rVV10 is usually too narrow, so it needn't be nearer the real one than the gap without."], "caution": "Some of these results are doubtful; see the notes after them.", "values": {"magnetic_order": "antiferromagnetic", "kind_of_order_is_decided_in_this_method": true, "net_moment_μB_per_formula_unit": 0.0, "site_moments_μB": {"Co": [2.62, -2.62], "I": [0.11, -0.11]}, "with_spin_orbit": {"sizes_of_spin_moments_μB": {"Co": 2.62}}, "without_it_on_the_same_k_points": {"sizes_of_spin_moments_μB": {"Co": 2.62}}, "list_of_orders": [{"order": "the ground state's order (spins opposed in none of the Co–Co pairs at 4.04 Å, all at 6.66 Å and none at 7.00 Å)", "energy_meV_per_magnetic_atom": -4.2}, {"order": "spins opposed in 2/3 of the Co–Co pairs at 4.04 Å, all at 6.66 Å and 1/3 at 7.00 Å", "energy_meV_per_magnetic_atom": -3.5}, {"order": "spins opposed in 2/3 of the Co–Co pairs at 4.04 Å, none at 6.66 Å and 1/3 at 7.00 Å", "energy_meV_per_magnetic_atom": -2.9}, {"order": "spins opposed in 2/3 of the Co–Co pairs at 4.04 Å, none at 6.66 Å and 2/3 at 7.00 Å", "energy_meV_per_magnetic_atom": -0.4}, {"order": "parallel spins", "energy_meV_per_magnetic_atom": 0}]}, "structure": {"cell": {"a": 4.039, "c": 6.642}, "sites": [["Co", "1a", 0, 0, 0], ["I", "2d", "1/3", "2/3", 0.2357]], "relaxed_in": "r²SCAN+U+rVV10 (U = 2.3 eV on Co)", "starting_structure": "a calculated one from the Materials Project"}, "measured": ["The measured magnetic order is antiferromagnetic, in a helical pattern, by neutron diffraction, at low temperature (quoted by McGuire, arXiv:1704.08225, 2017).", "A real order can be non-collinear, or repeat over a longer distance than any of the few arrangements that are calculated."], "ground_state": {"method": "r²SCAN+U+rVV10", "program": "dft", "energy_above_hull_meV_per_atom": 0}, "notes_on_the_results": {"notes": ["By their coarse meshes of k-points, the list's energies can be several meV off.", "Spins are parallel out to 4.04 Å, and opposed in all of the Co–Co pairs at 6.64 Å and in none at 7.00 Å. The spins form alternating (001) layers, 6.6 Å apart.", "This is the lowest state found from seven collinear starts. The list's distances and energies, per Co, are from rougher runs with fewer k-points, on the structure relaxed from parallel spins. With the two compared states relaxed and with the full k-points, this state lies 4.3 meV per Co below parallel spins. The list leaves out further states, from +0.9 up.", "The electrons with a U may settle in several states, and this is the lowest that a search found in this cell."]}}